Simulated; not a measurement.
{"formula": "Y2Ir12Si7", "space_group": "P-3", "property": "electric field gradients and quadrupole couplings", "method": {"name": "r²SCAN", "program": "dft", "known_error": "These runs use's own PAW data, which differ from the ground state's."}, "notes": ["The gradients are for atoms at rest. Vzz is the tensor's principal value of largest size. A coupling is the size of eQVzz/h, for the isotope's tabulated quadrupole moment Q (Stone, IAEA, INDC(NDS)-0833, 2021). A site's number counts its element's sites in the structure's order.", "Spin–orbit coupling is left out, which can move the gradients at and beside Ir. In our tests it moved some heavy elements' by next to nothing, and Bi's in Bi₂Se₃ by over half."], "caution": "Some of these results are doubtful; see the notes after them.", "structure": {"cell": {"a": 9.683, "c": 3.872}, "sites": [["Y", "2d", "1/3", "2/3", 0.2486], ["Ir", "6g", 0.0624, 0.4432, 0.7487], ["Ir", "6g", 0.1168, 0.2618, 0.2454], ["Si", "1a", 0, 0, 0], ["Si", "6g", 0.1144, 0.7096, 0.7479]], "relaxed_in": "r²SCAN", "starting_structure": "a calculated one from the Alexandria database"}, "values": {"sites": {"Y": {"Vzz_1e21_V_per_m2": -2.15, "asymmetry": 0.0}, "Ir1": {"Vzz_1e21_V_per_m2": -12.1, "asymmetry": 0.28, "Vzz_axis": "at right angles to c (towards a neighbouring Si)", "isotope": "191Ir", "quadrupole_coupling_size_MHz": 238, "highest_NQR_line_MHz": 121}, "Ir2": {"Vzz_1e21_V_per_m2": 7.61, "asymmetry": 0.68, "Vzz_axis": "at 87° to its shortest bond (to Si)", "isotope": "191Ir", "quadrupole_coupling_size_MHz": 150, "highest_NQR_line_MHz": 80.6}, "Si1": {"Vzz_1e21_V_per_m2": 5.85, "asymmetry": 0.0}, "Si2": {"Vzz_1e21_V_per_m2": -1.59, "asymmetry": 0.82}}}, "ground_state": {"method": "r²SCAN", "program": "dft", "energy_above_hull_meV_per_atom": 0, "magnetic_order": "none"}, "notes_on_the_results": {"notes": ["By Löwdin's projections in the DFT code, Ir1's d orbitals hold 8.08 electrons, and dxy + dx²−y² − (dxz + dyz)/2 − dz² is +0.05, with z along the axis of Vzz; Ir2's d orbitals hold 8.08 electrons, and dxy + dx²−y² − (dxz + dyz)/2 − dz² is −0.06, with z along the axis of Vzz. These counts move charge from anions to cations, so they compare only between sites with like neighbours, and to about 0.03 electron. A positive imbalance makes Vzz more positive, but uneven p orbitals, which aren't counted, often outweigh it.", "The gradient at Ir1 and Ir2 is less sure than the known error says.", "At Y, Si1 and Si2, a coarser mesh of k-points may change the gradient by up to a quarter, or by 0.04 × 10²¹ V/m² where it is small.", "Where the asymmetry is near 1, Vzz's sign and axis say little."]}, "run_times": {"this_property": ["r²SCAN single point with electric field gradients (21 atoms, 648 k-points): 46 s on 16 vCPUs (Intel Xeon).", "r²SCAN single point with electric field gradients on a coarser k-mesh as a check (21 atoms, 325 k-points): 58 s on 4 vCPUs (Intel Xeon).", "r²SCAN single point (21 atoms, 325 k-points): 18 s on 16 vCPUs (AMD EPYC).", "Together these used 21 vCPU-minutes."]}}